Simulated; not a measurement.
{"formula": "NiAl2GeO6", "space_group": "R3", "property": "phonon spectrum", "method": {"name": "harmonic phonons by finite displacements in r²SCAN+U", "program": "The DFT code for the forces and phonopy 4.13 for the interpolation, with our own scripts for the force constants and sums", "known_error": "In our tests of r²SCAN on magnetic insulators, mostly with a U, the highest optical frequency at Γ, without any longitudinal shift, was typically 1% from the measured one and at worst 35% (17 crystals), and the entropy, which lacks the spins' part, up to 22% too low (4)."}, "notes": ["The force constants are from frozen waves at 4 distinct wavevectors, on a superlattice that is at least 9 Å across.", "The LO–TO splitting is from Born charges and ε∞ found by perturbation theory with PBEsol+U, on the crystal as relaxed in PBEsol+U, with a U of 6.2 eV on Ni, so the longitudinal modes and the highest frequency are less sure than the rest.", "The optical frequencies at Γ are without the shift of the longitudinal modes.", "On a superlattice under 10 Å across the displacements may be off by 5% or more, since it has few of the long waves on which they rest.", "The sums over the modes are given whether or not the crystal survives to each temperature, and leave out anharmonicity, thermal expansion and the spins' part.", "An instability between the calculated wavevectors could be missed, as could a weak one to a uniform strain.", "The Debye temperature is that of a Debye spectrum with the same mean frequency, and can lie far from the usual one, which rests on the sound waves.", "The dispersion's lines are in the reciprocal axes of the conventional cell, and run from Γ up to the wave that doubles the primitive cell. A point with * is interpolated, which is least sure for the lowest branches, and can make a real mode imaginary. At ζ = 0 the longitudinal modes have their shift for that direction. On a superlattice under 10 Å across, a low mode with * can be off by half or more, as one was in our test of HfVGe.", "Wavevectors q are in the reciprocal axes of the conventional cell.", "The remaining notes are on the crystal's structure and ground state.", "In our tests on oxides of divalent Mn or Ni, the gap in r²SCAN with a U was mostly too narrow, by up to 1.8 eV.", "r²SCAN+U can choose the wrong magnetic order, or give one to a crystal that really has none."], "caution": "The crystal's structure or ground state is in some doubt; see the notes after the results.", "structure": {"cell": {"a": 4.86, "c": 13.235}, "sites": [["Ni", "3a", 0, 0, 0], ["Al", "3a", 0, 0, 0.2059], ["Al", "3a", 0, 0, 0.7067], ["Ge", "3a", 0, 0, 0.5058], ["O", "9b", 0.0178, 0.3467, 0.7765], ["O", "9b", 0.0537, 0.6948, 0.2709]], "relaxed_in": "r²SCAN+U (U = 2.4 eV on Ni)", "starting_structure": "a calculated one from the Alexandria database"}, "values": {"has_imaginary_modes": false, "highest_frequency_cm-1": 790, "optical_frequencies_at_gamma_cm-1": [217, 266, 266, 302, 340, 340, 357, 357, 390, 391, 391, 444, 444, 492, 500, 500, 503, 549, 551, 551, 576, 610, 610, 709, 715, 715, 737], "highest_longitudinal_frequency_at_gamma_cm-1": 790, "frequencies_at_zone_boundary_cm-1": {"q = (0, 0, 3/2)": [160, 160, 184, 184, 213, 240, 324, 344, 344, 388, 388, 390, 412, 412, 453, 453, 464, 494, 494, 509, 537, 537, 581, 647, 647, 685, 685, 703, 750, 783], "q = (0, 1/2, 1)": [166, 187, 204, 211, 229, 269, 281, 302, 340, 353, 369, 379, 401, 417, 444, 456, 474, 479, 502, 514, 555, 576, 609, 612, 633, 680, 691, 721, 731, 766], "q = (1/2, 0, 1/2)": [168, 174, 180, 197, 221, 234, 312, 332, 348, 359, 391, 393, 401, 423, 430, 449, 468, 483, 503, 510, 538, 555, 580, 603, 631, 661, 721, 723, 749, 774]}, "dispersion_cm-1": {"(ζ, 0, 0)": {"ζ = 0": [0, 0, 0, 217, 266, 266, 302, 340, 346, 357, 357, 390, 391, 397, 444, 467, 492, 500, 503, 513, 549, 551, 576, 603, 610, 709, 712, 715, 737, 790], "ζ = 3/4*": [141, 159, 204, 218, 224, 234, 300, 328, 342, 366, 378, 401, 410, 422, 434, 446, 472, 479, 502, 521, 550, 562, 581, 619, 640, 665, 704, 719, 745, 772], "ζ = 3/2": [166, 187, 204, 211, 229, 269, 281, 302, 340, 353, 369, 379, 401, 417, 444, 456, 474, 479, 502, 514, 555, 576, 609, 612, 633, 680, 691, 721, 731, 766]}, "(ζ, ζ, 0)": {"ζ = 0": [0, 0, 0, 217, 266, 266, 302, 340, 346, 357, 357, 390, 391, 397, 444, 467, 492, 500, 503, 513, 549, 551, 576, 603, 610, 709, 712, 715, 737, 790], "ζ = 1/3*": [177, 187, 191, 201, 220, 238, 292, 330, 342, 364, 375, 391, 400, 416, 441, 456, 469, 481, 499, 513, 550, 563, 591, 604, 624, 674, 710, 726, 742, 765], "ζ = 1/2": [166, 187, 204, 211, 229, 269, 281, 302, 340, 353, 369, 379, 401, 417, 444, 456, 474, 479, 502, 514, 555, 576, 609, 612, 633, 680, 691, 721, 731, 766]}, "(0, 0, ζ)": {"ζ = 0": [0, 0, 0, 217, 266, 266, 314, 340, 340, 357, 357, 391, 391, 444, 444, 465, 497, 500, 500, 507, 551, 551, 569, 610, 610, 699, 715, 715, 737, 775], "ζ = 3/4*": [93, 95, 162, 221, 233, 235, 306, 332, 343, 375, 378, 389, 410, 444, 445, 458, 465, 491, 506, 517, 535, 555, 575, 619, 625, 700, 703, 706, 745, 779], "ζ = 3/2": [160, 160, 184, 184, 213, 240, 324, 344, 344, 388, 388, 390, 412, 412, 453, 453, 464, 494, 494, 509, 537, 537, 581, 647, 647, 685, 685, 703, 750, 783]}}, "density_of_states": {"bin_width_cm-1": 40, "percent_of_modes": [0, 0, 1, 2, 6, 9, 2, 4, 7, 9, 7, 9, 10, 5, 5, 7, 3, 5, 6, 3]}, "mean_frequency_cm-1": 450, "mean_frequency_by_element_cm-1": {"Ni": 244, "Al": 416, "Ge": 291, "O": 522}, "debye_temperature_of_the_mean_frequency_K": 864, "widest_gap_cm-1": 12, "branch_groups": [{"branches": 6, "range_cm-1": [0, 269], "kinetic_energy_percent": {"Ni": 39, "Ge": 32, "O": 16, "Al": 13}}, {"branches": 14, "range_cm-1": [279, 524], "kinetic_energy_percent": {"O": 60, "Al": 30}}, {"branches": 9, "range_cm-1": [532, 750], "kinetic_energy_percent": {"O": 87}}, {"branches": 1, "range_cm-1": [762, 790], "kinetic_energy_percent": {"O": 78, "Al": 18}}], "zero_point_energy_meV_per_atom": 83.7, "vibrational_free_energy_meV_per_atom": {"50 K": 84, "100 K": 83, "200 K": 79, "298 K": 69, "600 K": 6, "1000 K": -132}, "vibrational_entropy_J_per_K_mol_atoms": {"50 K": 0.2, "100 K": 1.7, "200 K": 7.0, "298 K": 12.7, "600 K": 26.8, "1000 K": 38.7}, "isochoric_heat_capacity_J_per_K_mol_atoms": {"50 K": 0.8, "100 K": 4.1, "200 K": 11.9, "298 K": 16.9, "600 K": 22.4, "1000 K": 24.0}, "isochoric_specific_heat_at_298_K_J_per_g_K": 0.601, "mean_on_site_force_constant_N_per_m": {"Ni": 240, "Al": 308, "Ge": 457, "O": 280}, "rms_displacement_along_one_axis_at_298_K_Å": {"Ni": 0.057, "Al": 0.057, "Ge": 0.05, "O": 0.06}, "rms_displacement_along_one_axis_at_0_K_Å": {"Ni": 0.037, "Al": 0.042, "Ge": 0.032, "O": 0.048}, "rms_displacement_by_axis_at_298_K_Å": {"Ni": {"c": 0.06, "perpendicular to c": 0.055}, "Al": {"c": 0.058, "perpendicular to c": 0.056}, "Ge": {"c": 0.051, "perpendicular to c": 0.049}, "O": {"c": 0.063, "perpendicular to c": 0.059}}}, "ground_state": {"method": "r²SCAN+U", "program": "dft", "energy_above_hull_meV_per_atom": 38, "magnetic_order": "antiferromagnetic", "kind_of_order_is_decided_in_this_method": false}, "notes_on_the_results": {"notes": ["The zone's boundary is listed only where a wave doubles the cell. The softest mode there has 54% of its kinetic energy on Ge, 27% on O and 17% on Al, and moves the atoms mostly perpendicular to c. Ge moves furthest.", "The forces are those of its calculated antiferromagnetic order at 0 K.", "The remaining notes are on the crystal's structure and ground state.", "The magnetic order is undecided, since the lowest states are too close to rank with confidence.", "The gap depends on the order: in r²SCAN+U and on the same k-points, another state, with a net moment of 2.0 μB per formula unit, has a gap that is 0.21 eV narrower."]}, "run_times": {"this_property": ["r²SCAN+U single point (20 atoms, 64 k-points, spin-polarised): 27 s on 4 vCPUs (AMD EPYC).", "r²SCAN+U single point, 92 runs (spin-polarised): from 7 s (20 atoms, 64 k-points) to 34 s (40 atoms, 32 k-points) on 16 vCPUs, summing to 34 min.", "PBEsol+U single point (20 atoms, 50 k-points, spin-polarised): 11 s on 4 vCPUs (AMD EPYC).", "PBEsol+U single point (20 atoms, 256 k-points, spin-polarised): 11 s on 16 vCPUs (AMD EPYC).", "PBEsol+U relaxation (20 atoms, 50 k-points, spin-polarised, 6 steps): 12 s on 16 vCPUs (AMD EPYC).", "PBEsol+U single point with band energies, 3 runs (20 atoms, 256 k-points, spin-polarised): from 11 s (bands at 6 k-points) to 21 s (bands at 79 k-points) on 16 vCPUs (AMD EPYC), summing to 45 s.", "PBEsol+U DFPT permittivity and Born charges with their ground state (20 atoms, 50 k-points, further k-points of its own for the field's response, spin-polarised): 21 s on 16 vCPUs (AMD EPYC).", "phonopy, phonon spectrum and thermal properties from given force constants (10 atoms): 7 s on 4 vCPUs (Intel Xeon).", "phonopy, phonon density of states from given force constants (10 atoms): 4 s on 4 vCPUs (Intel Xeon).", "phonopy, phonon dispersion from given force constants (10 atoms): 2 s on 4 vCPUs (Intel Xeon).", "Together these used 9.6 vCPU-hours."]}}